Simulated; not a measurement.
{"formula": "C15H10CdO6", "space_group": "P2/c", "property": "point defect", "of": {"defect": "H vacancy", "site": ["H", "4g", 0.4662, 0.0673, 0.0954]}, "method": {"name": "HSE06 supercell at one k-point, with the atoms held where r²SCAN+rVV10 left them after a search in PBEsol, and corrected for its size", "program": "VASP 6.6.1, with our DFT code for the band gap and the permittivities, and pydefect 0.10.1 for the correction"}, "notes": ["Charges from +3 to −1 were calculated, in a supercell of 128 atoms whose images lie 9.2 Å apart. There, at one mean-value k-point, away from Γ, VASP relaxed ten defect structures with PBEsol, and then, with r²SCAN+rVV10, the best at each charge that the defect held. A relaxation stops, often at its first step in the second functional, once it is predicted to gain under 4 meV more in the first or 8 meV in the second, and that gain is counted. One that runs out of steps may have up to 50 meV left. The size correction (after Kumagai and Oba) uses a static permittivity of 4.4 to 6.8 by axis. Of three sites it is on the one that is lowest at a charge of +1, by 0.23 and 0.26 eV in PBEsol. Its other charges were started only there, and on another site its levels may differ. Of the five sites that H has, only three were calculated.", "The remaining notes are on the crystal's structure and ground state.", "The gap in r²SCAN+rVV10 is typically 20 to 30% too narrow, by our tests."], "caution": "Some of these results are doubtful; see the notes after them.", "structure": {"cell": {"a": 14.846, "b": 6.316, "c": 6.712, "beta": 102.76}, "sites": [["Cd", "2e", 0, 0.1551, 0.25], ["H", "4g", 0.0382, 0.3981, 0.8491], ["H", "4g", 0.1816, 0.4571, 0.1354], ["H", "4g", 0.3149, 0.1041, 0.4844], ["H", "4g", 0.3344, 0.3708, 0.7495], ["H", "4g", 0.4662, 0.0673, 0.0954], ["C", "2f", 0.5, 0.475, 0.25], ["C", "4g", 0.1487, 0.0574, 0.9842], ["C", "4g", 0.239, 0.1649, 0.0539], ["C", "4g", 0.2442, 0.3725, 0.1276], ["C", "4g", 0.3196, 0.0559, 0.0435], ["C", "4g", 0.3294, 0.4683, 0.1925], ["C", "4g", 0.4047, 0.1526, 0.1081], ["C", "4g", 0.4108, 0.3589, 0.1856], ["O", "2e", 0, 0.5066, 0.25], ["O", "2f", 0.5, 0.6692, 0.25], ["O", "4g", 0.0735, 0.1624, 0.9694], ["O", "4g", 0.147, 0.1349, 0.435]], "relaxed_in": "r²SCAN+rVV10", "starting_structure": "a measured one from the Crystallography Open Database"}, "values": {"host_band_gap_eV": 3.31, "stable_charges": [1, 0], "transition_levels": [{"charges": "+1/0", "above_valence_band_eV": 0.18, "below_conduction_band_eV": 3.13}]}, "ground_state": {"method": "r²SCAN+rVV10", "program": "our DFT code", "energy_above_hull_meV_per_atom": 177, "magnetic_order": "none"}, "notes_on_the_results": {"notes": ["VASP then ran HSE06 on three of the defect's structures and on the perfect cell, with the atoms held. Those are the states that were stable in r²SCAN or might become so, and the hybrid hasn't tested any other charge. The valence-band top is the perfect cell's highest level, moved by r²SCAN's step from its k-point to the true top, and the gap of 3.3 eV is HSE06's by our DFT code.", "As the Fermi level rises through the gap, the defect's charge goes from +1 to 0. (+1/0) lies 0.18 eV above the valence-band top and 3.13 eV below the conduction-band bottom. No negative state was found to be stable in the gap (though the crossing (0/−1) lies only 0.34 eV inside the conduction band).", "Counting from the valence-band top, the study from r²SCAN+rVV10's energies, in the same gap, has (+1/0) at 0.18 eV.", "At a charge of +1, its nearest C (at first 1.08 Å away) moves about 0.25 Å outwards. At a charge of 0, with one unpaired electron and 72% of the atoms' spin on one C, its nearest C (at first 1.08 Å away) moves about 0.05 Å outwards.", "HSE06 often makes so wide a gap too narrow, by a few tenths of an eV or, in the widest, by over 2 eV, so levels may lie further from one edge or both than is given, and one just inside the true gap may be missed.", "The remaining notes are on the crystal's structure and ground state.", "Its volume ends 7% smaller and its cell's c ends 6% shorter than in the measured structure from which it began. The calculation leaves out thermal and zero-point expansion."], "on_the_method": {"known_error": "This sort of defect wasn't checked systematically, but donors' levels deeper than 0.1 eV were 0.3 eV from measured ones on average, and anion vacancies' 0.5 eV."}}, "run_times": {"this_property": ["Our DFT code, r²SCAN single point, 2 runs (64 atoms): 11 s (18 k-points) and 22 s (72 k-points) on 16 vCPUs (AMD EPYC).", "Our DFT code, r²SCAN single point with band energies, 3 runs (64 atoms): from 14 s (18 k-points, bands at 22 k-points) to 28 s (18 k-points, bands at 56 k-points) on 16 vCPUs, summing to 63 s.", "Our DFT code, HSE06 single point with band energies (64 atoms, 18 k-points, bands at 2 k-points): 3.5 min on 32 vCPUs (Intel Xeon).", "Our DFT code, r²SCAN DFPT Γ-point phonons, permittivity and Born charges with their ground state (64 atoms, 32 k-points, further k-points of its own for the field's response): 5.3 min on 16 vCPUs (Intel Xeon).", "pydefect, finite-size charge corrections, 12 runs: 2 to 3 s each on 4 vCPUs, summing to 30 s.", "Its runs, timed or not, include those on the perfect crystal, and the semilocal search for the defect's structures."]}}